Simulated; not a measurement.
{"material": "amorphous Sr₀.₇Hf₀.₃O₁.₃ on GaN", "family": "amorphous insulators on GaN and silicon carbide", "design": {"channel": "GaN", "host": "Sr", "guest": "Hf", "share": 0.3, "nitrogen": 0}, "what": "one cell of amorphous Sr₀.₇Hf₀.₃O₁.₃", "formula": "Hf13Sr30O56", "method": "Quenched from the melt with the learned potential PET-MAD, which also gave the vibrations, and relaxed with its cell in r²SCAN (our DFT code). The gap with vibrations is from one snapshot, so its difference from the gap at rest is noisy. A gap is at Γ. It passes over one filled level for every 20 anions, and up to as many empty ones that are spread over fewer than ten atoms. Our DFT code is version 0.2.0, and VASP is version 6.6.1, in our patched build r10. PET-MAD gives forces in two ways, as the gradient of its energy and by a quicker direct prediction, which needn't agree with it. This cell was quenched with the gradient, and the glasses in the method's own check against measurements with the direct forces. The optical permittivity is from r²SCAN in VASP.", "check_against_measurements": {"summary": "Barriers for holes were compared with 18 photoemission values from three groups, mostly of simple oxides on GaN. A change of insulator within one group's values was 0.63 eV off, against 1.03 eV for predicting no change, but among the metal oxides alone it was hardly better than predicting no change. Barriers for electrons failed the same check (1.6 eV off, no better than no change), and oxynitrides, the interface's own dipole and the other properties are unchecked.", "properties": {"barrier for holes": {"bar": "missed, with an error in a change of 0.63 eV, where 0.5 was allowed and predicting no change gives 1.03", "least_change_taken_as_resolved": "0.65 eV"}}, "failed": {"barrier for electrons": "an error in a change of 1.63 eV, against a bar of 0.50 and 1.60 for predicting no change"}}, "known_limit": "Against 12 measured cases on GaN and SiC, ten of this method's conduction edges were within about 0.8 eV, as often high as low. MgO's was about 3 eV too low, and that of an oxide of Al and Ti 1.5 eV too high. So a change in the barrier for electrons between insulators was no better than predicting none.", "caveats": ["By our own rule, a cell is partly crystallised if its cations' strongest Bragg peak is over half a perfect crystal's. Glassy ones have 0.15 to 0.4 of it, and some lie between.", "The hybrid's gaps of these glasses can miss those of real films by about 2 eV either way. Silica's is 9.9 eV against a measured 8.9 (Afanas'ev and Stesmans, 2000), and MgO's barriers on GaN are 2.3 eV for holes and 0.1 for electrons, against a measured 1.2 and 2.8 (Supardan and colleagues, 2019)."], "quench_ps": 13.8, "partly_crystallised": false, "density_g_cm3": 5.588, "optical_permittivity_zz": 3.356, "gap_ev": {"r2scan": 3.396, "hse06": 4.319, "dielectric_dependent_pbe0": 5.464, "dielectric_dependent_pbe0_with_vibrations": 5.051}, "cations": {"Hf": {"anions_around": 5.462, "median_bond_angstrom": 2.056}, "Sr": {"anions_around": 5.7, "median_bond_angstrom": 2.549}}, "largest_force_left_ev_angstrom": 0.034, "structure_from_learned_potential": {"lattice_angstrom": [[12.083, 0.0, 0.0], [0.0, 12.083, 0.0], [0.0, 0.0, 12.083]], "sites_fractional": [["Sr", 0.7794, 0.9646, 0.5485], ["Sr", 0.2169, 0.3462, 0.6702], ["O", 0.5852, 0.0374, 0.4869], ["Hf", 0.2631, 0.1214, 0.0041], ["Hf", 0.606, 0.9419, 0.3331], ["O", 0.0455, 0.7003, 0.6239], ["Sr", 0.7177, 0.2051, 0.9155], ["Hf", 0.9081, 0.6754, 0.985], ["O", 0.5877, 0.8178, 0.4452], ["O", 0.881, 0.9803, 0.7308], ["Sr", 0.7702, 0.9745, 0.1128], ["O", 0.0752, 0.7, 0.3768], ["Sr", 0.0011, 0.1326, 0.7751], ["Hf", 0.3355, 0.9549, 0.2736], ["O", 0.9643, 0.9031, 0.5043], ["O", 0.8708, 0.5446, 0.6086], ["O", 0.8019, 0.5893, 0.0727], ["Sr", 0.0403, 0.3985, 0.9405], ["O", 0.2159, 0.438, 0.8501], ["O", 0.841, 0.6827, 0.3928], ["Hf", 0.4623, 0.7362, 0.7797], ["Sr", 0.2829, 0.3202, 0.2286], ["Sr", 0.9187, 0.3551, 0.5372], ["O", 0.2718, 0.9984, 0.1097], ["O", 0.5323, 0.3268, 0.5099], ["O", 0.4136, 0.041, 0.6492], ["O", 0.9935, 0.9973, 0.1487], ["O", 0.3736, 0.8105, 0.2053], ["Sr", 0.184, 0.6227, 0.78], ["O", 0.1662, 0.9195, 0.3031], ["Sr", 0.4197, 0.1845, 0.4309], ["O", 0.912, 0.2456, 0.8996], ["Hf", 0.9684, 0.6375, 0.4859], ["O", 0.288, 0.3679, 0.4438], ["Hf", 0.5906, 0.4132, 0.3739], ["Sr", 0.9618, 0.8606, 0.3147], ["Sr", 0.7408, 0.4, 0.1351], ["Sr", 0.058, 0.8928, 0.9927], ["O", 0.7871, 0.6611, 0.8464], ["Sr", 0.67, 0.2117, 0.5718], ["O", 0.8558, 0.8288, 0.0069], ["O", 0.32, 0.7634, 0.8568], ["Sr", 0.6367, 0.5709, 0.9297], ["Sr", 0.7284, 0.868, 0.8381], ["Hf", 0.464, 0.1381, 0.77], ["Sr", 0.487, 0.8952, 0.0394], ["O", 0.6078, 0.3706, 0.9803], ["O", 0.031, 0.4898, 0.4394], ["O", 0.8513, 0.1547, 0.524], ["O", 0.3979, 0.2821, 0.744], ["O", 0.4862, 0.5753, 0.7719], ["O", 0.5568, 0.5509, 0.4698], ["O", 0.9881, 0.5686, 0.8642], ["O", 0.0366, 0.6932, 0.0919], ["O", 0.3593, 0.2532, 0.0411], ["O", 0.9433, 0.3874, 0.1194], ["Sr", 0.7289, 0.681, 0.2291], ["Hf", 0.9861, 0.8688, 0.6711], ["O", 0.583, 0.8302, 0.6806], ["O", 0.6407, 0.0166, 0.9768], ["Sr", 0.4776, 0.6793, 0.3303], ["O", 0.0013, 0.7811, 0.8224], ["O", 0.7506, 0.1885, 0.1349], ["O", 0.4954, 0.3087, 0.2807], ["Sr", 0.4021, 0.3973, 0.9088], ["Sr", 0.0522, 0.0941, 0.5093], ["Sr", 0.9479, 0.1996, 0.0844], ["O", 0.7648, 0.9791, 0.3285], ["O", 0.5594, 0.7616, 0.9091], ["Sr", 0.4339, 0.4729, 0.5995], ["O", 0.6225, 0.8425, 0.2014], ["O", 0.3805, 0.9158, 0.4296], ["O", 0.0207, 0.1551, 0.3229], ["O", 0.2703, 0.1192, 0.3084], ["O", 0.2293, 0.5337, 0.5977], ["O", 0.1899, 0.4964, 0.2555], ["O", 0.3709, 0.8056, 0.6383], ["Hf", 0.4844, 0.9079, 0.5653], ["Sr", 0.6885, 0.6747, 0.5527], ["O", 0.7427, 0.3525, 0.3864], ["O", 0.6105, 0.529, 0.247], ["Sr", 0.8217, 0.1755, 0.3273], ["O", 0.148, 0.0607, 0.9002], ["Sr", 0.5408, 0.1957, 0.1225], ["O", 0.0577, 0.2524, 0.631], ["Sr", 0.2147, 0.7987, 0.4991], ["Hf", 0.9073, 0.6447, 0.7369], ["Sr", 0.2706, 0.9407, 0.7746], ["Hf", 0.1231, 0.0743, 0.2296], ["O", 0.3019, 0.6424, 0.3976], ["O", 0.3901, 0.0614, 0.8985], ["O", 0.1236, 0.9576, 0.6539], ["O", 0.8351, 0.7725, 0.6499], ["Hf", 0.2081, 0.5095, 0.4292], ["O", 0.1489, 0.1923, 0.1108], ["O", 0.6208, 0.1574, 0.7509], ["Sr", 0.2073, 0.6995, 0.2166], ["Sr", 0.9979, 0.5269, 0.2309], ["O", 0.4902, 0.0334, 0.2497]]}, "structure_after_r2scan": {"lattice_angstrom": [[12.179, 0.1, 0.273], [0.1, 11.911, 0.059], [0.273, 0.059, 11.979]], "sites_fractional": [["Sr", 0.7567, 0.0388, 0.5828], ["Sr", 0.249, 0.3403, 0.6517], ["O", 0.5655, 0.0307, 0.4912], ["Hf", 0.2669, 0.1199, 0.0074], ["Hf", 0.6075, 0.9469, 0.3426], ["O", 0.0281, 0.7048, 0.6211], ["Sr", 0.7368, 0.1789, 0.8929], ["Hf", 0.9108, 0.6718, 0.9906], ["O", 0.5771, 0.8144, 0.4463], ["O", 0.8742, 0.9943, 0.7583], ["Sr", 0.7661, 0.9713, 0.1196], ["O", 0.0832, 0.6899, 0.3841], ["Sr", 0.0249, 0.1238, 0.7729], ["Hf", 0.3302, 0.961, 0.2881], ["O", 0.9431, 0.9473, 0.525], ["O", 0.8668, 0.5408, 0.6161], ["O", 0.8192, 0.5842, 0.0979], ["Sr", 0.0586, 0.3904, 0.9337], ["O", 0.2301, 0.4297, 0.832], ["O", 0.8476, 0.6947, 0.4063], ["Hf", 0.4615, 0.7223, 0.7844], ["Sr", 0.2868, 0.3178, 0.2206], ["Sr", 0.9449, 0.3444, 0.5697], ["O", 0.2732, 0.0054, 0.1236], ["O", 0.5309, 0.3599, 0.4872], ["O", 0.4016, 0.0229, 0.663], ["O", 0.9974, 0.9948, 0.1554], ["O", 0.363, 0.8181, 0.2064], ["Sr", 0.1786, 0.6176, 0.777], ["O", 0.1591, 0.9251, 0.3205], ["Sr", 0.4352, 0.1954, 0.4246], ["O", 0.9232, 0.2505, 0.8827], ["Hf", 0.968, 0.6255, 0.4884], ["O", 0.2852, 0.3649, 0.4352], ["Hf", 0.5861, 0.427, 0.3325], ["Sr", 0.9473, 0.8805, 0.3422], ["Sr", 0.7648, 0.384, 0.1016], ["Sr", 0.051, 0.8855, 0.9948], ["O", 0.7832, 0.6492, 0.8688], ["Sr", 0.6373, 0.317, 0.636], ["O", 0.8555, 0.8263, 0.0167], ["O", 0.3142, 0.7469, 0.8594], ["Sr", 0.6303, 0.5727, 0.9797], ["Sr", 0.7202, 0.8573, 0.8474], ["Hf", 0.4763, 0.1119, 0.7719], ["Sr", 0.4825, 0.8955, 0.0467], ["O", 0.6179, 0.3515, 0.9546], ["O", 0.026, 0.4753, 0.4344], ["O", 0.7926, 0.2305, 0.5408], ["O", 0.4287, 0.2627, 0.7351], ["O", 0.4911, 0.5632, 0.7519], ["O", 0.5881, 0.574, 0.4255], ["O", 0.9891, 0.5595, 0.8629], ["O", 0.0447, 0.689, 0.0828], ["O", 0.3644, 0.2508, 0.0302], ["O", 0.9594, 0.3704, 0.1109], ["Sr", 0.7255, 0.6607, 0.2569], ["Hf", 0.9647, 0.8766, 0.6753], ["O", 0.5708, 0.8301, 0.692], ["O", 0.6352, 0.0162, 0.9783], ["Sr", 0.4774, 0.694, 0.3036], ["O", 0.9878, 0.7751, 0.8283], ["O", 0.7638, 0.1796, 0.121], ["O", 0.4943, 0.3066, 0.2628], ["Sr", 0.4164, 0.3944, 0.8887], ["Sr", 0.1184, 0.0731, 0.5006], ["Sr", 0.9571, 0.1829, 0.0652], ["O", 0.7603, 0.9966, 0.3352], ["O", 0.5481, 0.7472, 0.9204], ["Sr", 0.4252, 0.5391, 0.5526], ["O", 0.6272, 0.8371, 0.2126], ["O", 0.3594, 0.9106, 0.4447], ["O", 0.0138, 0.1435, 0.3418], ["O", 0.2615, 0.1226, 0.3248], ["O", 0.2132, 0.5386, 0.5862], ["O", 0.1887, 0.4973, 0.2456], ["O", 0.3758, 0.7673, 0.6337], ["Hf", 0.475, 0.8961, 0.5664], ["Sr", 0.6912, 0.6882, 0.556], ["O", 0.74, 0.3884, 0.3049], ["O", 0.5791, 0.5384, 0.1947], ["Sr", 0.8185, 0.1994, 0.3349], ["O", 0.1503, 0.0589, 0.9105], ["Sr", 0.5497, 0.1953, 0.1026], ["O", 0.0957, 0.2303, 0.6227], ["Sr", 0.2138, 0.774, 0.5112], ["Hf", 0.8996, 0.642, 0.7464], ["Sr", 0.2646, 0.9278, 0.785], ["Hf", 0.1183, 0.0751, 0.235], ["O", 0.3157, 0.6254, 0.3946], ["O", 0.3917, 0.0432, 0.9046], ["O", 0.119, 0.9391, 0.6643], ["O", 0.8212, 0.7777, 0.6733], ["Hf", 0.2014, 0.5042, 0.4163], ["O", 0.1509, 0.196, 0.1152], ["O", 0.632, 0.1294, 0.7312], ["Sr", 0.2001, 0.7039, 0.2127], ["Sr", 0.9928, 0.5138, 0.2246], ["O", 0.4872, 0.0325, 0.2599]]}, "run_times": ["r²SCAN and HSE06 on the channel's crystal in our DFT code (4 atoms): 11 s on 16 vCPUs (Intel Xeon).", "melt and quench of the insulator on the channel with PET-MAD, 10 runs (283 atoms): 1,116 to 3,912 s each on 16 vCPUs (AMD EPYC).", "r²SCAN relaxation of the stack in our DFT code, 10 runs (373 atoms): 439 to 1,441 s each on 16 vCPUs (Intel Xeon).", "melt, quench and vibrations of the glass with PET-MAD, on its energy's gradient, 6 runs (99 atoms): 1,680 to 2,573 s each on 4 vCPUs (Intel Xeon).", "r²SCAN relaxation of the glass in our DFT code, 6 runs (99 atoms): 107 to 550 s each on 16 vCPUs (AMD EPYC).", "levels of the glass in our DFT code, once with HSE06 and twice with dielectric-dependent PBE0, 6 runs (99 atoms): 433 to 685 s each on 16 vCPUs (AMD EPYC, Intel Xeon)."]}